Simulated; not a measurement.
{"formula": "C17H13NO3", "space_group": "P-1", "property": "effective masses", "method": {"name": "r²SCAN+rVV10 without spin–orbit coupling or phonons, as the bare bands' conductivity masses, averaged over each edge's carriers at 300 K", "program": "The DFT code and BoltzTraP2 26.3.1"}, "notes": ["A carrier's mass is the harmonic mean over directions.", "The distance to the next band is the least at one k-point, among the states within 0.1 eV of the edge.", "Values are capped at 50 mₑ. A heavier mass is only rough, and the interpolation's noise can make it far too light.", "Coordinates of k are in the reciprocal axes of the conventional cell."], "caution": "Some of these results are doubtful; see the notes after them.", "values": {"electron_mass_mₑ": 3.9, "electron_masses_by_direction_mₑ": {"at 11° from [011]": 1.9, "at 6° from [01−1]": 6.1, "at 9° from the normal to the bc plane": 13}, "electron_density_of_states_mass_mₑ": 4.5, "effective_density_of_conduction_states_at_300_K_per_cm3": 2.4e+20, "conduction_bottom_at": "zone-boundary point k = (0, 0.5, 0)", "distance_to_the_next_conduction_band_eV": 0.05, "hole_mass_mₑ": 9.6, "hole_masses_by_direction_mₑ": {"at 4° from [1−1−1]": 4.1, "at 6° from [11−1]": 18, "at 15° from [1−11]": "over 50"}, "hole_density_of_states_mass_mₑ": 14, "effective_density_of_valence_states_at_300_K_per_cm3": 1.3e+21, "valence_top_at": "near k = (0.4, −0.07, 0.15)", "distance_to_the_next_valence_band_eV": 0.05}, "structure": {"cell": {"a": 8.723, "b": 9.294, "c": 9.726, "alpha": 63.16, "beta": 66.57, "gamma": 72.13}, "sites": [["C", "2i", 0.0046, 0.2694, 0.1647], ["C", "2i", 0.0291, 0.6445, 0.2882], ["C", "2i", 0.0201, 0.1539, 0.1052], ["C", "2i", 0.0657, 0.2607, 0.6245], ["C", "2i", 0.1207, 0.4738, 0.1722], ["C", "2i", 0.1408, 0.3506, 0.1121], ["C", "2i", 0.1709, 0.1185, 0.9931], ["C", "2i", 0.2042, 0.6659, 0.1877], ["C", "2i", 0.2348, 0.2655, 0.5169], ["C", "2i", 0.2676, 0.9345, 0.3947], ["C", "2i", 0.293, 0.3129, 1.0017], ["C", "2i", 0.304, 0.154, 0.4361], ["C", "2i", 0.3071, 0.1973, 0.9423], ["C", "2i", 0.3327, 0.3811, 0.48], ["C", "2i", 0.4617, 0.1655, 0.3183], ["C", "2i", 0.4475, 0.7162, 0.7173], ["C", "2i", 0.4901, 0.39, 0.3646], ["H", "2i", 0.0006, 0.1707, 0.6381], ["H", "2i", 0.085, 0.9101, 0.852], ["H", "2i", 0.1112, 0.7012, 0.7482], ["H", "2i", 0.174, 0.8533, 0.4523], ["H", "2i", 0.1831, 0.0271, 0.9479], ["H", "2i", 0.279, 0.4655, 0.5416], ["H", "2i", 0.2763, 1.0015, 0.2671], ["H", "2i", 0.3278, 0.7054, 0.8126], ["H", "2i", 0.3898, 0.8628, 0.4079], ["H", "2i", 0.4002, 0.372, 0.9642], ["H", "2i", 0.4262, 0.1679, 0.8582], ["H", "2i", 0.4375, 0.5182, 0.6649], ["H", "2i", 0.4875, 0.9147, 0.7479], ["O", "2i", 0.2077, 0.0429, 0.479], ["O", "2i", 0.2567, 0.5524, 0.1146], ["O", "2i", 0.2967, 0.7544, 0.1615], ["N", "2i", 0.0127, 0.4785, 0.7273]], "relaxed_in": "r²SCAN+rVV10", "starting_structure": "a measured one from the Crystallography Open Database"}, "ground_state": {"method": "r²SCAN+rVV10", "program": "dft", "energy_above_hull_meV_per_atom": 229, "magnetic_order": "none"}, "notes_on_the_results": {"notes": ["Holes, whose edge lies at a point near k = (0.4, −0.07, 0.15): 4.11 mₑ at 4° from [1−1−1], 17.9 at 6° from [11−1] and 70 at 15° from [1−11], with a harmonic mean of 9.57. Their density-of-states mass, with all bands and valleys, is 13.8 mₑ. At the edge's own wavevector, the next band lies 0.14 eV lower. Among the states within 0.1 eV of the edge, that vertical distance falls to about 0.05 eV.", "HSE06 puts the valence top at Γ, so the holes' masses may differ from these.", "The remaining notes are on the crystal's structure and ground state.", "Its volume ends 8% smaller than in the measured structure from which it began. The calculation leaves out thermal and zero-point expansion.", "In our tests on crystals of molecules, so narrow a gap in r²SCAN+rVV10 was typically 25 to 40% narrower than HSE06's, which may itself be too narrow."], "on_the_method": {"known_error": "We have no test on crystals of molecules or on bands as narrow as its electrons' and holes', whose masses depend strongly on the functional, and whose real carriers often hop as small polarons."}}, "run_times": {"this_property": ["r²SCAN+rVV10 single point with band energies, 6 runs (68 atoms, 3×3×3 k-mesh): from 7 s (bands at 2 k-points) to 2.6 min (bands at 320 k-points) on 16 vCPUs, summing to 4.9 min.", "BoltzTraP2, band interpolation and Boltzmann transport (68 atoms, 4 bands, 332 irreducible k-points): 3 s on 4 vCPUs (Intel Xeon).", "Together these used 78 vCPU-minutes."]}}